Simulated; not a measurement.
{"material": "rock-salt CaO with 2 Be for Ca in 16 formula units, with its cations in a quasi-random order, stress-free", "wanted": "its permittivity, soft modes and gap, as a capacitor's dielectric", "series": ["rock-salt MO with 2 Be for M in 16 formula units, with its cations in a quasi-random order, stress-free: M changes", "rock-salt CaO with n times 1 Be for Ca, with its cations in a quasi-random order, stress-free: the share changes", "rock-salt CaO with 2 M for Ca in 16 formula units, with its cations in a quasi-random order, stress-free: M changes"], "method": "Plane-wave PAW DFT in VASP 6.6.1 (a patched build, r10), at 0 K and without spin, in a neutral periodic cell, Ca₁₄Be₂O₁₆. It has a cutoff of 600 eV, mostly the GW potentials, a correction for Pulay stress, and 16 k-points, moved a quarter of a step off Γ. Its cations' order is the one in that cell whose pair correlations are nearest to a random alloy's. The learned potential PET-MAD searched for distortions from 198 shaken starts, and PBEsol relaxed its lowest 3 minima and went on from the lowest. As each Be can leave its site in many ways, the stress-free cell at first had three searches, of which a later one replaced the first only if PBEsol put it 3 meV per formula unit lower. Each functional relaxed the atoms and the lattice itself, and went on downhill wherever a vibration at Γ was unstable, alone or with a strain, whose stiffness was taken from the learned potential. So only distortions with this cell's period were tried. PBEsol then relaxed the cell again from the lowest minimum of at least eight more searches, each four times as long as the first and from another seed. None ended in another form of this phase that was clearly lower. Lower forms may remain. Force constants are by central differences: along all 93 directions in PBEsol, and along the soft and polar ones (9 in r²SCAN+rVV10 and 9 in the LDA) in the others, with PBEsol's between the rest. Optical permittivities and Born charges are by perturbation theory, which VASP doesn't have for meta-GGAs. So each permittivity that is labelled r²SCAN+rVV10 has that functional's structure and forces, but PBEsol's optical part and Born charges on that structure. For fields of 1 MV/cm, the atoms are relaxed at fixed strain under the field's forces on their zero-field Born charges, with the symmetry that the field leaves. Gaps are on a finer mesh through Γ. A hybrid's is for the r²SCAN+rVV10 structure, as PBEsol's gap there plus the hybrid's change from it on a coarse mesh. The dielectric-dependent hybrid is PBE0 with its share of exact exchange set to 1 over PBEsol's mean optical permittivity there.", "definitions": "Permittivities are relative and at fixed strain, for one domain with classical ions at 0 K, and have no part from moving walls, hopping defects or carriers. a, b and c are the conventional axes of the ideal rock-salt structure, as this cell deforms them. Where it shears them, values along a, b and c are along the three perpendicular directions that lie nearest to them. A mean is a third of the trace. A numerical range is for every force constant being 0.1 eV/Å² stiffer or softer, and a permittivity is given as over a value where a direction that carries a dipole is too flat to resolve. The permittivity between two fields is the change in electric displacement over the change in field, each applied to the relaxed cell. An axis's soft mode is the lowest transverse vibration that gives at least a tenth of the ions' permittivity along it, or else the one that gives most. Where several give about a tenth, a slight change in the forces can change which that is. A negative frequency is an imaginary one. A polar distortion is one that allows a polarisation which the ions on their ideal sites wouldn't, and may be only a dopant's off-centring. Shifts are from the nearest ideal sites, less the anions' mean shift. Their polarisation has no part from the electrons, and includes that of the atoms that move around a dopant or vacancy, which isn't ferroelectricity. Space groups hold within 0.012 Å, and coordinations are Hoppe's effective ones. A cell's framework is the bonds of the cations on Ca's sites, up to 1.3 times each one's mean length. The cell counts as its phase while it keeps most of the ideal framework's bonds, gains few others, and keeps roughly its shape, so it may be tilted, distorted, or rebuilt around a dopant.", "known_errors": ["Against measurements, where the first method is judged by marks that were set beforehand. In these checks alone, a cell with any polar distortion counts as having a 1/ε of 0, since none of the measured crystals is ferroelectric.", "1/ε of rock-salt oxides at room temperature, in r²SCAN+rVV10, PBEsol and the LDA: 4 values are off by a mean 20%, 32% and 29%, or with signs −18%, −32% and −27% (mark 20%). That passes.", "1/ε between undoped oxides or their axes, in r²SCAN+rVV10, PBEsol and the LDA: 20 changes are off by 23%, 24% and 26% of their mean size (mark 50%); the sign is right in 20, 20 and 20 of 20 (mark 80%). That passes. Scored again afterwards, with each polar cell's own permittivity: 20 changes are off by 24%, 26% and 26% of their mean size; the sign is right in 20, 19 and 20 of 20.", "1/ε with doping or alloying, in rutile, perovskites and MgO, where Al in rutile has only a sign, in r²SCAN+rVV10, PBEsol and the LDA: 7 changes are off by 132%, 122% and 136% of their mean size (mark 50%); the sign is right in 8, 5 and 7 of 10 (mark 80%). That misses. Scored again afterwards, with each polar cell's own permittivity: 7 changes are off by 62%, 72% and 63% of their mean size; the sign is right in 8, 6 and 7 of 10.", "The permittivity in a field has no check against measurements for such oxides.", "Undoped oxides' soft modes at room temperature, in r²SCAN+rVV10, PBEsol and the LDA: 11 values are off by a mean 17%, 27% and 15%, or with signs −14%, −27% and −9% (mark 15%). That misses.", "Undoped oxides' lattice constants at room temperature, in r²SCAN+rVV10, PBEsol and the LDA: 12 values are off by a mean 0.2%, 0.3% and 1.2%, or with signs −0.2%, −0.3% and −1.2% (mark 0.5%). That passes.", "Undoped oxides' optical permittivity, which for the first method is PBEsol's on its structure, in r²SCAN+rVV10, PBEsol and the LDA: 7 values are off by a mean 15%, 16% and 15%, or with signs 15%, 16% and 15% (mark 10%). That misses.", "Undoped oxides' gaps, mostly optical ones, in HSE06, the dielectric-dependent hybrid, r²SCAN+rVV10, PBEsol and the LDA: 18 values are off by a mean 8%, 6%, 29%, 42% and 40%, or with signs −2.6%, 3.0%, −29%, −42% and −40% (mark 10%); 11 changes are off by 38%, 20%, 38%, 48% and 43% of their mean size (mark 50%); the sign is right in 10, 11, 10, 9 and 10 of 11 (mark 80%). That passes.", "A finer k-mesh moved a soft mode's force constant by up to 0.1 eV/Å² in rutile, anatase and SrTiO₃, which is about 3% of a permittivity of 100, and 30% of one of 1,000. Equivalent axes can differ by as much. Four cases were repeated whole on finer meshes, which moved their gaps by under 1%.", "In the first 63 repeats in Quantum ESPRESSO, with other potentials, PBEsol's 1/ε differed by a median 3%. Soft crystals differed more: KTaO₃'s permittivity was about 330 here and 2,500 there, and BaO's 109 and 75.", "A doped cell is one arrangement, and not an average over them. So the arrangement, and the cell's shape, can decide the sign of a change, and of a trend with the share.", "The learned potential slightly favours polar forms. Of the first 135 cells that were searched again from another seed, two ended lower, by 1 and 4 meV per formula unit. "], "static_permittivity_along_a_b_c": {"r²SCAN+rVV10": [12.2, 12.7, 12.3], "PBEsol": [13.2, 13.9, 13.4], "LDA": [12.6, 13.1, 12.6]}, "mean_static_permittivity": {"r²SCAN+rVV10": 12.4, "PBEsol": 13.5, "LDA": 12.8}, "optical_permittivity_along_a_b_c": {"PBEsol on the r²SCAN+rVV10 structure": [3.7, 3.69, 3.69], "PBEsol": [3.7, 3.69, 3.69], "LDA": [3.73, 3.72, 3.73]}, "along b (the most polarisable axis in PBEsol)": {"static_permittivity's_numerical_range": {"r²SCAN+rVV10": [12.5, 12.8], "PBEsol": [13.7, 14.1], "LDA": [12.9, 13.2]}, "permittivity_between_fields_of_±1_MV_per_cm": {"r²SCAN+rVV10": 12.6, "PBEsol": 13.9, "LDA": 13.1}, "polarisation_gained_in_each_field_uC_per_cm2": {"r²SCAN+rVV10": [1.03, 1.03], "PBEsol": [1.14, 1.14], "LDA": [1.07, 1.07]}, "energy_stored_in_each_field_J_per_cm3": {"r²SCAN+rVV10": [0.51, 0.51], "PBEsol": [0.57, 0.57], "LDA": [0.54, 0.54]}}, "soft_mode_along_a_b_c_per_cm": {"r²SCAN+rVV10": [266, 288, 290], "PBEsol": [255, 255, 267], "LDA": [270, 282, 282]}, "its_share_of_the_ions'_permittivity": {"r²SCAN+rVV10": [0.16, 0.19, 0.14], "PBEsol": [0.17, 0.12, 0.1], "LDA": [0.18, 0.13, 0.14]}, "the_cell's_lowest_and_highest_optical_vibration_per_cm": {"PBEsol": [127, 820]}, "gap_eV": {"r²SCAN+rVV10": 4.51, "PBEsol": 3.92, "LDA": 3.82, "HSE06": 5.71, "dielectric-dependent hybrid": 6.66}, "dielectric-dependent_hybrid's_share_of_exact_exchange": 0.271, "space_group": {"r²SCAN+rVV10": "P-1", "PBEsol": "P-1", "LDA": "P-1"}, "a_b_c_A": {"r²SCAN+rVV10": [4.747, 4.76, 4.74], "PBEsol": [4.738, 4.751, 4.731], "LDA": [4.676, 4.689, 4.67]}, "angles_deg": {"r²SCAN+rVV10": [89.3, 91.7, 92.0], "PBEsol": [89.3, 91.6, 91.9], "LDA": [89.4, 91.6, 91.9]}, "volume_per_formula_unit_A3": {"r²SCAN+rVV10": 26.74, "PBEsol": 26.6, "LDA": 25.58}, "mean_polar_shift_of_Ca_along_a_b_c_A": {"r²SCAN+rVV10": [0.0, 0.0, 0.0], "PBEsol": [0.0, 0.0, 0.0], "LDA": [0.0, 0.0, 0.0]}, "what_explains_them_in_r²SCAN+rVV10": {"by_element": {"Be": {"mean_bond_A": 1.603, "shortest_bond_A": 1.581, "coordination": 3.0, "largest_shift_A": 1.12, "mean_PBEsol_born_charge_along_a_b_c_e": [1.69, 1.61, 1.77]}, "Ca": {"mean_bond_A": 2.368, "shortest_bond_A": 2.218, "coordination": 5.7, "largest_shift_A": 0.23, "mean_PBEsol_born_charge_along_a_b_c_e": [2.33, 2.34, 2.32]}, "O": {"largest_shift_A": 0.46, "mean_PBEsol_born_charge_along_a_b_c_e": [-2.25, -2.25, -2.25]}}, "framework's_bonds": {"ideal": 96, "lost": 6, "new": 0}, "valence_edge": {"over_the_mean_potential_at_the_oxygen_cores_eV": 121.24, "elements'_shares": {"O": 0.95, "Ca": 0.05}}, "conduction_edge": {"over_the_mean_potential_at_the_oxygen_cores_eV": 125.75, "elements'_shares": {"Ca": 0.94, "O": 0.05}}}, "changes": {"from": "rock-salt CaO, stress-free", "1000 over the mean static permittivity": {"r²SCAN+rVV10": 10.4, "PBEsol": 10.5, "LDA": 11.3, "methods_agree_on_the_sign": "yes"}, "the permittivity between fields of ±1 MV/cm along the most polarisable axis": {"r²SCAN+rVV10": -1.6, "PBEsol": -1.8, "LDA": -1.8, "methods_agree_on_the_sign": "yes"}, "the gap, in eV": {"r²SCAN+rVV10": 0.35, "PBEsol": 0.38, "LDA": 0.38, "HSE06": 0.37, "dielectric-dependent hybrid": 0.49, "methods_agree_on_the_sign": "yes"}}, "a_further_search": "A search three times as long as the first, from another seed, ended no more than 0.5 meV per formula unit lower in PBEsol.", "r²SCAN+rVV10_structure": {"cell_A": [[4.595, 4.703, 4.699], [4.731, 4.649, -4.78], [-4.76, 4.814, -4.644]], "fractional_positions": {"Be": "0.1152 0.1257 0.6132; 0.3848 0.1243 0.1368", "Ca": "0.9959 0.2657 0.2228; 0.0165 0.0038 0.9825; 0.0114 0.7442 0.7627; 0.9987 0.5094 0.5023; 0.4835 0.2462 0.7675; 0.2380 0.4983 0.2454; 0.2620 0.7517 0.5046; 0.5041 0.9843 0.5272; 0.7757 0.9946 0.2636; 0.7243 0.2554 0.4864; 0.7633 0.4913 0.7525; 0.5013 0.7406 0.2477; 0.4886 0.5058 0.9873; 0.7367 0.7587 0.9975", "O": "0.0163 0.0224 0.5057; 0.9998 0.2295 0.7042; 0.9791 0.5240 0.9961; 0.5002 0.0205 0.0458; 0.2702 0.0249 0.2287; 0.4956 0.4950 0.4992; 0.0044 0.7550 0.2508; 0.2433 0.5250 0.7270; 0.2298 0.2251 0.5213; 0.4837 0.2276 0.2443; 0.7399 0.0075 0.7496; 0.5209 0.7260 0.7539; 0.2567 0.7250 0.0230; 0.7432 0.5011 0.2435; 0.7601 0.2425 0.0004; 0.7568 0.7489 0.5065"}}, "run_times": ["a search with the learned potential PET-MAD, 6 runs (8 to 32 atoms): 34 to 159 s each on 16 vCPUs (AMD EPYC, Intel Xeon).", "a search with the learned potential PET-MAD, 17 runs (32 atoms): 117 to 372 s each on 32 vCPUs (AMD EPYC, Intel Xeon).", "PBEsol relaxation in VASP, 13 runs (32 atoms): 102 to 442 s each on 32 vCPUs (AMD EPYC, Intel Xeon).", "PBEsol forces on displaced atoms in VASP, 8 runs (32 atoms): 747 to 1,588 s each on 32 vCPUs (AMD EPYC, Intel Xeon).", "r²SCAN+rVV10 relaxation in VASP, 2 runs (32 atoms): 416 to 1,402 s each on 32 vCPUs (AMD EPYC).", "PBEsol permittivity and Born charges by perturbation theory in VASP, 2 runs (32 atoms): 859 to 981 s each on 32 vCPUs (AMD EPYC, Intel Xeon).", "r²SCAN+rVV10 forces on displaced atoms in VASP, 6 runs (32 atoms): 443 to 879 s each on 32 vCPUs (AMD EPYC, Intel Xeon).", "r²SCAN+rVV10 relaxation under constant forces in VASP (32 atoms): 766 s on 32 vCPUs (AMD EPYC).", "PBEsol relaxation under constant forces in VASP (32 atoms): 204 s on 32 vCPUs (AMD EPYC).", "LDA relaxation in VASP, 2 runs (32 atoms): 170 to 337 s each on 32 vCPUs (AMD EPYC).", "LDA forces on displaced atoms in VASP, 3 runs (32 atoms): 169 to 779 s each on 32 vCPUs (AMD EPYC, Intel Xeon).", "LDA permittivity and Born charges by perturbation theory in VASP (32 atoms): 788 s on 32 vCPUs (AMD EPYC).", "LDA relaxation under constant forces in VASP (32 atoms): 186 s on 32 vCPUs (AMD EPYC).", "r²SCAN+rVV10 levels on a fine mesh in VASP (32 atoms): 388 s on 32 vCPUs (Intel Xeon).", "PBEsol levels on a fine mesh in VASP, 3 runs (32 atoms): 249 to 324 s each on 32 vCPUs (AMD EPYC, Intel Xeon).", "LDA levels on a fine mesh in VASP (32 atoms): 275 s on 32 vCPUs (AMD EPYC).", "HSE06 single point in VASP, 4 runs (8 to 32 atoms): 30 to 2,455 s each on 32 vCPUs (AMD EPYC, Intel Xeon).", "dielectric-dependent hybrid single point in VASP (32 atoms): 1,640 s on 32 vCPUs (AMD EPYC).", "PBEsol relaxation in VASP, 4 runs (8 to 16 atoms): 9 to 160 s each on 16 vCPUs (AMD EPYC).", "PBEsol forces on displaced atoms in VASP (16 atoms): 248 s on 16 vCPUs (AMD EPYC).", "r²SCAN+rVV10 relaxation in VASP, 2 runs (8 to 16 atoms): 57 to 951 s each on 16 vCPUs (AMD EPYC, Intel Xeon).", "PBEsol permittivity and Born charges by perturbation theory in VASP (16 atoms): 528 s on 16 vCPUs (AMD EPYC).", "r²SCAN+rVV10 forces on displaced atoms in VASP (16 atoms): 694 s on 16 vCPUs (AMD EPYC).", "LDA relaxation in VASP, 2 runs (8 to 16 atoms): 5 to 184 s each on 16 vCPUs (AMD EPYC, Intel Xeon).", "LDA forces on displaced atoms in VASP (16 atoms): 131 s on 16 vCPUs (AMD EPYC).", "PBEsol levels on a fine mesh in VASP, 2 runs (8 to 16 atoms): 25 to 185 s each on 16 vCPUs (AMD EPYC)."]}